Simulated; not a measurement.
{"formula": "Mg3(PO4)2", "space_group": "P2_1/c", "property": "relaxed structure and ground state", "method": {"name": "PBE", "program": "VASP 6.6.1", "in_general": "The crystal is relaxed with density functional theory in VASP, a plane-wave PAW code, using PBE, a GGA functional, with spin. DFT starts from a learned potential's guess (PET-MAD or PET-OMat) where that lies near the starting structure, and from the starting structure too where the guess goes far. A few collinear magnetic orders are tried wherever a moment survives, and the relaxation keeps the starting symmetry unless such an order lowers it. All this is at 0 K, for perfectly ordered crystals, without zero-point energy, spin–orbit coupling, a Hubbard U or long-range dispersion forces. VASP gives the energies, forces and stresses, and our own optimiser moves the atoms and the cell, with the stress corrected for the finite cutoff."}, "structure": {"cell": {"a": 5.121, "b": 8.345, "c": 8.959, "beta": 120.49}, "sites": [["Mg", "2a", 0, 0, 0], ["Mg", "4e", 0.0165, 0.1441, 0.6085], ["P", "4e", 0.3306, 0.6946, 0.2979], ["O", "4e", 0.1773, 0.6374, 0.737], ["O", "4e", 0.1885, 0.5756, 0.1429], ["O", "4e", 0.2527, 0.6448, 0.4375], ["O", "4e", 0.3234, 0.1981, 0.1266]], "relaxed_in": "PBE", "starting_structure": "a measured one from the Crystallography Open Database", "before_relaxation": {"space_group": "P2_1/c", "cell": {"a": 5.071, "b": 8.282, "c": 8.832, "beta": 120.93}, "sites": [["Mg", "2a", 0, 0, 0], ["Mg", "4e", 0.0175, 0.1432, 0.6095], ["P", "4e", 0.3359, 0.6946, 0.3004], ["O", "4e", 0.1878, 0.6371, 0.7408], ["O", "4e", 0.1914, 0.5759, 0.1455], ["O", "4e", 0.2599, 0.6446, 0.4411], ["O", "4e", 0.3226, 0.1995, 0.1262]]}}, "values": {"volume_Å3_per_atom": 12.69, "density_g_per_cm3": 2.65, "formation_energy_eV_per_atom": -2.621, "band_gap_eV": 5.11, "least_direct_gap_eV": 5.13, "magnetic_order": "none"}, "measured": ["Measured at 296 K: a = 5.071 Å, b = 8.282 Å, c = 8.832 Å and β = 120.93° (Hong et al., Acta Crystallographica C, 2010; COD 2017953). The relaxed volume is 3.7% larger. In the measured cell, the relaxed fractional coordinates put every atom within 0.05 Å of its measured place."], "notes_on_the_results": {"notes": ["Relaxed Mg₃(PO₄)₂: space group P2_1/c, 26 atoms in the primitive cell, 12.69 Å³ per atom, 2.65 g/cm³", "Neighbours: Mg1 has 6 O (2 at 2.04, 2 at 2.17 and 2 at 2.20 Å) [MgO₆ octahedron, angles 80 to 100°]. Mg2 has 5 O at 1.99 to 2.14 Å. P has 4 O (1 at 1.54, 1 at 1.55 and 2 at 1.56 Å). O1, O2, O3 and O4 have 1 P at 1.54 to 1.56 Å and 2 Mg at 1.99 to 2.20 Å. The shortest Mg–Mg distance is 3.04 Å.", "Formation energy: −2.621 eV per atom, from hcp Mg (space group P6_3/mmc), black P (space group Cmce; measured enthalpies usually start from red P or else from white P, which lies higher) and O₂ molecules.", "Magnetism: no moments survive from a start with parallel spins.", "Band gap (PBE): 5.11 eV, indirect, from a point near k = (0, 0, 0.33) to Γ. At their nearest, the two edges' k-points lie 0.27 Å⁻¹ apart. The least direct gap is 5.13 eV, at Γ. Here k is in the reciprocal axes of the conventional cell."]}, "run_times": {"this_calculation": ["VASP, PBE single point, 2 runs (26 atoms): 68 s (16 k-points, spin-polarised, light settings) and 2.0 min (60 k-points) on 32 vCPUs (AMD EPYC).", "The learned potential PET-OMat, finite-difference Hessian to precondition DFT's relaxation (26 atoms): 24 s on 4 vCPUs (AMD EPYC).", "VASP, PBE relaxation (26 atoms, 16 k-points, 3 steps): 2.8 min on 32 vCPUs (AMD EPYC).", "VASP, PBE single point with band energies (26 atoms, 36 k-points, bands at 106 k-points): 5.4 min on 32 vCPUs (AMD EPYC).", "Together these used 6.1 vCPU-hours."]}}